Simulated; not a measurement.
{"formula": "C15H11F3N2O2Pd", "space_group": "Cc", "property": "orbital make-up of the electronic states", "method": {"name": "r²SCAN+rVV10, with Löwdin's projections of the states", "program": "our DFT code", "known_error": "In our tests on 61 crystals, our DFT code and VASP agreed within 0.05 eV on a centre and 1 point on a share nine times in ten, but another choice of orbitals often changes a share by 10 to 60% of itself, and typically moves a centre by 0.1 eV, or by 0.3 for an early metal's d and 0.7 for a metal's p."}, "notes": ["Our DFT code projects the states on free atoms' orbitals, made orthogonal by Löwdin's method, and our own script averages over energy, so counts and shares are approximate.", "A shell's centre is the mean energy of the middle 80% of its filled states, over all its element's atoms, and its marks are the means around their 10% and 90% points. Its count includes its share of the bonds, so a formally empty shell has one too.", "Energies are from the valence-band top, and states are counted down to −12 eV. A shell may have gaps between its marks, so its centre is a mean and needn't be a level. Weight in a distant band can pull a mark far out, and the centre too.", "The shares of the highest filled and the lowest empty state are means over any states that are degenerate with them. Those within 0.3 eV can differ, since a flatter band nearby can outweigh that state.", "The rest of the states lies in shells that aren't named, such as most elements' outer s, or in no orbital, as between the atoms. Most metals' empty p shells aren't projected on, so their neighbours' counts and shares take in part of that weight.", "The remaining notes are on the crystal's structure and ground state.", "In a crystal of molecules, the gap in r²SCAN+rVV10 was typically 35 to 45% narrower than by G₀W₀ in our tests."], "caution": "Some of these results are doubtful; see the notes after them.", "values": {"filled_shells": {"N 2p": {"electrons_per_atom": 3.6, "centre_eV": -5.22, "lower_mark_eV": -9.1, "upper_mark_eV": -2.6}, "H 1s": {"electrons_per_atom": 0.7, "centre_eV": -6.06, "lower_mark_eV": -9.7, "upper_mark_eV": -3.3}, "Pd 4d": {"electrons_per_atom": 8.7, "centre_eV": -1.69, "lower_mark_eV": -5.5, "upper_mark_eV": -0.3}, "C 2p": {"electrons_per_atom": 2.7, "centre_eV": -5.27, "lower_mark_eV": -9.9, "upper_mark_eV": -1.4}, "O 2p": {"electrons_per_atom": 4.7, "centre_eV": -3.67, "lower_mark_eV": -7.4, "upper_mark_eV": -1.3}, "F 2p": {"electrons_per_atom": 5.1, "centre_eV": -6.57, "lower_mark_eV": -10.1, "upper_mark_eV": -4.9}}, "shares_within_0.3_eV_of_the_valence_band_top_percent": {"C 2p": 57, "Pd 4d": 35, "N 2p": 2, "O 2p": 1, "the rest": 4}, "shares_within_0.3_eV_of_the_conduction_band_bottom_percent": {"C 2p": 71, "N 2p": 20, "Pd 4d": 2, "H 1s": 1, "the rest": 6}, "shares_of_the_highest_filled_state_percent": {"C 2p": 73, "Pd 4d": 20, "N 2p": 3, "O 2p": 1, "the rest": 2}, "shares_of_the_lowest_empty_state_percent": {"C 2p": 68, "N 2p": 22, "Pd 4d": 2, "H 1s": 1, "the rest": 7}}, "structure": {"cell": {"a": 22.145, "b": 4.59, "c": 14.1, "beta": 99.25}, "sites": [["N", "4a", -0.0009, 0.1176, -0.0028], ["N", "4a", 0.0815, 0.3384, 0.3375], ["H", "4a", 0.023, 0.3969, 0.6673], ["H", "4a", 0.0771, 0.0951, 0.561], ["H", "4a", 0.1382, 0.1423, 0.715], ["H", "4a", 0.1754, 0.1556, 0.8364], ["H", "4a", 0.1958, 0.1185, 0.2564], ["H", "4a", 0.284, 0.1917, 0.8019], ["H", "4a", 0.3172, 0.1809, 0.4267], ["H", "4a", 0.3554, 0.5128, 0.037], ["H", "4a", 0.3601, 0.4403, 0.7216], ["H", "4a", 0.4095, 0.1625, 0.1559], ["H", "4a", 0.4698, 0.3248, 0.7631], ["Pd", "4a", 0.0412, 0.3841, 0.916], ["C", "4a", 0.0283, 0.075, 0.5594], ["C", "4a", 0.1146, 0.1822, 0.308], ["C", "4a", 0.1585, 0.011, 0.7764], ["C", "4a", 0.1589, 0.3361, 0.0528], ["C", "4a", 0.228, 0.2562, 0.0681], ["C", "4a", 0.3319, 0.135, 0.8206], ["C", "4a", 0.3507, 0.073, 0.3906], ["C", "4a", 0.375, 0.2751, 0.775], ["C", "4a", 0.4044, 0.4863, 0.0448], ["C", "4a", 0.4128, 0.1407, 0.4146], ["C", "4a", 0.4347, 0.2907, 0.1108], ["C", "4a", 0.4373, 0.3515, 0.4874], ["C", "4a", 0.4371, 0.2091, 0.7986], ["C", "4a", 0.4566, -0.0001, 0.3681], ["C", "4a", 0.4976, 0.2576, 0.1183], ["O", "4a", 0.1322, 0.243, 0.9724], ["O", "4a", 0.1386, 0.4691, 0.1163], ["F", "4a", 0.2363, -0.0347, 0.0725], ["F", "4a", 0.2545, 0.3542, 0.9943], ["F", "4a", 0.2594, 0.369, 0.149]], "relaxed_in": "r²SCAN+rVV10", "starting_structure": "a measured one from the Crystallography Open Database"}, "ground_state": {"method": "r²SCAN+rVV10", "program": "our DFT code", "energy_above_hull_meV_per_atom": 303, "magnetic_order": "none"}, "notes_on_the_results": {"notes": ["What a shell has below the lowest energy that is counted, as in the 2s bands of N, O and F, is left out, so its count can be short. That limit may run through a band here, so the marks and centres of F 2p may depend on it.", "The remaining notes are on the crystal's structure and ground state.", "The crystal's relaxation moved far from the starting structure.", "Its volume ends 7% smaller than in the measured structure from which it began. The calculation leaves out thermal and zero-point expansion."]}, "run_times": {"this_property": ["Our DFT code, r²SCAN+rVV10 single point with density of states (68 atoms, 108 k-points, 676-point k-mesh for the density of states): 13 min on 16 vCPUs (Intel Xeon)."]}}